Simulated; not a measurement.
{"formula": "NaLiMnO3", "space_group": "C2/m", "property": "Bader charges", "method": {"name": "r²SCAN+U (U = 1.7 eV on Mn), with Bader's analysis of the density", "program": "our DFT code", "known_error": "In our tests on over 100 crystals, our DFT code's and VASP's mean charges of an element differed by 0.01 e in the median, and by about 0.3 e at most, in perchlorates, where our DFT code's match a calculation with all the electrons."}, "notes": ["A Bader charge is not an oxidation state: in a salt it's usually smaller, and in an alloy it also counts how the atoms share the space.", "Our own script averages the atoms' charges, and gives any maximum of the density on a bond between two like atoms of a non-metal or metalloid to those atoms.", "The remaining notes are on the crystal's structure and ground state.", "In our tests on oxides, the gap in r²SCAN with a U missed measured ones by 0.5 eV on average, and was about as often too wide as too narrow.", "r²SCAN+U can choose the wrong magnetic order, or give one to a crystal that really has none."], "caution": "The crystal's structure or ground state is in some doubt; see the notes after the results.", "structure": {"cell": {"a": 5.058, "b": 8.668, "c": 5.32, "beta": 106.86}, "sites": [["Na", "4g", 0, 0.3424, 0], ["Li", "2a", 0, 0, 0], ["Li", "2d", 0, 0.5, 0.5], ["Mn", "4h", 0, 0.1673, 0.5], ["O", "4i", 0.1928, 0, 0.7133], ["O", "8j", 0.2422, 0.3239, 0.7007]], "relaxed_in": "r²SCAN+U (U = 1.7 eV on Mn)", "starting_structure": "a calculated one, made by putting other elements into a structure from the Materials Project or the Crystallography Open Database and relaxing it with the learned potential PET-OMat"}, "values": {"mean_charges_e": {"Na": 0.86, "Li": 0.9, "Mn": 1.98, "O": -1.25}, "mean_basin_volumes_Å3": {"Na": 7.0, "Li": 3.0, "Mn": 6.7, "O": 13.0}}, "ground_state": {"method": "r²SCAN+U", "program": "our DFT code", "energy_above_hull_meV_per_atom": 15, "magnetic_order": "ferromagnetic", "kind_of_order_is_decided_in_this_method": false}, "notes_on_the_results": {"notes": ["The remaining notes are on the crystal's structure and ground state.", "The magnetic order is undecided, since the lowest states are too close to rank with confidence.", "The gap depends on the order: in r²SCAN+U and on the same k-points, another state, with opposed spins and no net moment, has a gap that is 0.26 eV wider."]}, "run_times": {"this_property": ["Our DFT code, r²SCAN+U single point with Bader charges (12 atoms, 8×8×8 k-mesh, spin-polarised): 42 s on 16 vCPUs (Intel Xeon)."]}}